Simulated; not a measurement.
{"material": "amorphous SiO₂/largely crystalline HfO₂ with an oxide layer of 50% Sr and 50% Ta", "family": "dipole layers between amorphous silica and largely crystalline hafnia", "design": {"dopant": "Ta", "codopant": "Sr", "share": 50}, "added_cations_1e14_per_cm2": {"Sr": 3.63, "Ta": 3.63}, "method": "Learned potentials made this structure. NEP89 quenched the two films, and PET-MAD relaxed them, and then, with every mass set to 25 u, melted the middle of the stack at 5000 K, held it at 3200 K for 4.5 ps, cooled it to 1400 K in 9 ps and then to 100 K, and relaxed it. r²SCAN at 500 eV (PAW, Γ point, dipole correction) then relaxed it for up to 12 steps, towards 0.12 eV/Å. Atoms tagged 0 stayed where the potentials put them, and those tagged 2 moved as one body. The undoped stacks' and crystalline oxides' values were calculated beforehand in the DFT code, with the same PAW files. A threshold shift is the vacuum step of a blank, which is the same stack with a layer of HfO₂, less this stack's.", "check_against_measurements": "This method missed its check: for six elements, differences between mean shifts were 0.32 V off, where 0.25 was allowed and predicting no change gives 0.44. That supports a large change's direction, and not its size. The other quantities are unchecked. Measured with Sr alone, in other stacks: the most negative of five caps of unknown dose (Kirsch et al., Applied Physics Letters, 2008), whose shifts were 0.25 to 0.6 V in size (Sivasubramani et al., VLSI Symposium 2007).", "limits": "There is no silicon channel, gate metal or fixed charge, and the layer was put at the interface by hand. The potentials have no explicit long-range electrostatics. PET-MAD's energies favour large dipoles more than r²SCAN's do, so it probably exaggerates differences between layers. The slab's free faces can set its gap. The melt's height is fixed by an assumed volume for each oxide, which the added thickness mostly repeats.", "note": "This is one small glass. Its step scatters from glass to glass by 0.6 to 1.2 V, depending on the layer, so only the mean of many is a prediction. A state's shares are as the DFT code divides it among the atoms, and another division would give other shares.", "zero_of_the_shifts": "The blank only adds HfO₂ to HfO₂, which should shift nothing, yet its vacuum step lies 0.26 ± 0.05 V from that of the stack with no layer, for an unknown cause. So the zero of these shifts is unsure by about that much, and those from the blank were mostly more negative than the measured ones.", "threshold_shift_of_all_cells_V": {"mean": -0.627, "standard_error": 0.074, "cells": 128, "mean_from_the_stack_with_no_layer": -0.362}, "r2SCAN": {"vacuum_step_hafnia_less_silica_eV": -0.757, "slab_gap_eV": 4.319, "highest_filled_state_shares": {"O": 0.95, "Si": 0.0, "Hf": 0.04, "Ta": 0.0, "Sr": 0.0}, "lowest_empty_state_shares": {"O": 0.35, "Si": 0.0, "Hf": 0.21, "Ta": 0.42, "Sr": 0.02}, "threshold_shift_V": -0.039, "largest_force_left_eV_per_angstrom": 0.094, "dopants": {"Sr": {"effective_coordination_number": 5.97, "oxygen_bond_angstrom": 2.587, "share_of_its_oxygens_on_Si": 0.29, "share_of_its_oxygens_on_Hf": 0.62}, "Ta": {"effective_coordination_number": 4.94, "oxygen_bond_angstrom": 1.923, "share_of_its_oxygens_on_Si": 0.06, "share_of_its_oxygens_on_Hf": 0.83}}, "Si_O_Si_bridges": 45, "oxygens_on_one_Si": 6, "O_O_bonds": 0}, "structure_from_the_learned_potentials": {"cell_angstrom": [10.5, 10.5, 29.0], "elements": "O Si O O Si O O O Si O O O Si Si O O Si O O Si Si Si O O O O O O O Si Si O O Si O Si Si O Si O O O O O O O Si O O Si O Si O Si O Si O O O Si O O O Si O O Si Si O O O O O O Hf O O Hf O Hf O Hf O O Hf O O O O O O Hf O O Hf Hf O O Hf O Hf O O O O O O Hf Hf Hf O Hf O Hf Hf O Hf O O O O Hf O O O Hf Hf O O Hf O O O Hf O O Hf O O O Hf O O O O O O O Ta Ta O Ta O O Sr O Ta Sr Sr O O O O Sr O O", "tags": "1110100111100111100000000110110111001101000010001111101001101001000010112221222212112121221121211111221121111122211211221122122112221211122212211111111111111111111111", "positions_angstrom": [[0.987, 7.233, 13.572], [9.081, 9.648, 11.977], [5.911, 6.1, 8.926], [5.727, 4.44, 7.108], [5.152, 8.819, 11.05], [9.86, 3.636, 5.709], [4.069, 10.345, 7.447], [7.694, 7.457, 10.14], [0.622, 1.152, 11.744], [6.902, 3.9, 9.496], [5.949, 7.807, 12.063], [3.89, 1.062, 5.105], [5.192, 7.603, 5.893], [6.141, 1.119, 10.583], [1.17, 4.301, 9.603], [3.127, 5.961, 9.075], [1.518, 5.825, 9.021], [2.062, 2.992, 5.458], [9.553, 6.292, 5.867], [6.739, 4.906, 8.266], [4.602, 10.347, 5.902], [10.162, 10.208, 6.335], [0.714, 2.523, 7.645], [4.682, 3.587, 5.021], [3.867, 2.398, 7.363], [8.692, 8.123, 12.435], [2.25, 1.152, 12.098], [0.279, 1.008, 5.537], [8.881, 2.294, 8.756], [8.417, 8.59, 9.207], [3.622, 2.554, 5.744], [0.467, 6.444, 10.171], [4.886, 1.545, 11.541], [7.51, 7.199, 11.754], [6.201, 0.14, 6.07], [4.479, 6.776, 8.736], [1.56, 5.71, 13.294], [0.428, 1.488, 10.156], [4.22, 1.172, 8.389], [3.225, 0.9, 9.653], [7.399, 4.626, 5.133], [4.439, 8.884, 5.195], [8.222, 4.952, 7.58], [5.248, 6.187, 5.098], [5.693, 1.42, 9.036], [1.017, 6.368, 7.574], [5.783, 4.693, 5.516], [9.318, 7.638, 8.202], [0.417, 4.966, 12.332], [0.144, 4.911, 10.743], [3.874, 9.634, 11.655], [3.531, 0.678, 11.249], [0.146, 10.117, 12.04], [8.778, 4.847, 6.033], [8.23, 0.075, 13.033], [7.301, 9.563, 6.572], [8.658, 9.953, 5.794], [0.013, 2.145, 12.815], [4.557, 8.018, 9.79], [10.303, 7.266, 6.958], [7.492, 1.955, 10.976], [10.142, 0.188, 7.889], [4.367, 7.405, 7.263], [8.173, 3.058, 9.967], [7.586, 9.566, 8.175], [0.325, 8.695, 6.304], [10.347, 1.604, 8.656], [0.586, 2.57, 6.029], [9.236, 4.059, 10.71], [6.732, 8.081, 6.17], [8.93, 9.659, 10.328], [6.242, 9.997, 10.701], [8.804, 9.427, 21.965], [5.305, 6.704, 22.164], [1.806, 8.178, 23.55], [3.331, 3.063, 15.832], [3.547, 1.783, 23.974], [0.051, 0.342, 22.444], [5.298, 4.175, 21.968], [0.052, 5.591, 22.451], [1.299, 4.942, 14.733], [5.307, 8.178, 23.554], [3.39, 5.236, 20.296], [10.329, 3.056, 19.671], [7.053, 0.34, 22.451], [7.823, 4.676, 15.421], [7.05, 1.78, 23.979], [5.858, 2.488, 19.469], [0.055, 9.474, 23.917], [1.803, 6.704, 22.162], [6.717, 1.148, 15.806], [8.918, 4.557, 19.801], [1.801, 1.454, 22.158], [10.229, 7.426, 16.336], [8.799, 2.927, 23.555], [3.748, 9.879, 16.715], [2.812, 2.599, 19.578], [3.017, 5.645, 12.742], [8.448, 0.306, 15.037], [4.006, 0.696, 15.221], [1.799, 2.926, 23.551], [7.058, 9.474, 23.927], [8.63, 5.768, 18.144], [7.279, 8.715, 18.947], [3.554, 7.034, 23.974], [3.703, 0.09, 20.379], [8.15, 9.244, 16.135], [5.188, 4.206, 19.934], [2.46, 4.777, 16.3], [1.663, 4.157, 19.708], [0.051, 1.779, 23.975], [3.552, 5.591, 22.449], [8.804, 6.705, 22.163], [6.787, 1.571, 18.021], [1.987, 0.751, 19.427], [8.802, 1.457, 22.162], [10.102, 2.368, 17.628], [0.198, 0.221, 20.299], [3.557, 9.476, 23.925], [0.056, 7.032, 23.978], [8.719, 0.854, 18.279], [8.439, 7.818, 17.487], [5.31, 9.425, 21.969], [5.303, 1.453, 22.165], [2.21, 9.07, 15.615], [8.806, 8.178, 23.552], [7.052, 5.59, 22.452], [2.528, 9.685, 18.291], [0.124, 5.588, 20.289], [3.552, 0.34, 22.448], [7.042, 4.222, 23.928], [1.809, 9.425, 21.964], [2.75, 6.293, 17.725], [5.299, 2.928, 23.553], [7.011, 0.254, 20.337], [8.164, 3.376, 18.149], [5.396, 9.542, 19.754], [8.793, 4.177, 21.97], [7.056, 7.03, 23.979], [1.799, 4.175, 21.968], [8.85, 9.903, 19.768], [0.044, 4.222, 23.925], [3.548, 4.225, 23.925], [5.955, 3.193, 16.876], [5.416, 5.187, 18.222], [6.703, 6.735, 16.842], [1.193, 1.28, 17.605], [7.485, 5.739, 12.356], [5.094, 2.302, 15.368], [7.187, 4.848, 17.074], [1.093, 4.054, 17.672], [0.629, 8.352, 15.046], [4.241, 5.665, 15.787], [5.262, 0.167, 18.011], [5.219, 5.61, 13.497], [5.594, 3.169, 13.894], [4.631, 6.789, 17.37], [1.676, 7.732, 19.54], [1.502, 1.416, 14.781], [4.75, 8.312, 16.266], [10.34, 9.984, 14.712], [9.547, 1.956, 15.72], [4.569, 7.864, 19.015], [8.81, 3.833, 13.377], [7.012, 5.096, 20.364], [9.836, 8.449, 18.865]]}, "structure_after_r2SCAN": {"cell_angstrom": [10.5, 10.5, 29.0], "elements": "O Si O O Si O O O Si O O O Si Si O O Si O O Si Si Si O O O O O O O Si Si O O Si O Si Si O Si O O O O O O O Si O O Si O Si O Si O Si O O O Si O O O Si O O Si Si O O O O O O Hf O O Hf O Hf O Hf O O Hf O O O O O O Hf O O Hf Hf O O Hf O Hf O O O O O O Hf Hf Hf O Hf O Hf Hf O Hf O O O O Hf O O O Hf Hf O O Hf O O O Hf O O Hf O O O Hf O O O O O O O Ta Ta O Ta O O Sr O Ta Sr Sr O O O O Sr O O", "tags": "1110100111100111100000000110110111001101000010001111101001101001000010112221222212112121221121211111221121111122211211221122122112221211122212211111111111111111111111", "positions_angstrom": [[1.17, 7.238, 13.379], [9.178, 9.599, 11.924], [5.903, 6.086, 8.932], [5.727, 4.44, 7.108], [5.189, 8.812, 11.043], [9.86, 3.636, 5.709], [4.069, 10.345, 7.447], [7.689, 7.458, 10.105], [0.661, 1.112, 11.718], [6.905, 3.897, 9.494], [6.001, 7.808, 12.049], [3.89, 1.062, 5.105], [5.192, 7.603, 5.893], [6.162, 1.109, 10.563], [1.191, 4.29, 9.579], [3.125, 5.971, 9.071], [1.52, 5.823, 9.019], [2.062, 2.992, 5.458], [9.553, 6.292, 5.867], [6.739, 4.906, 8.266], [4.602, 10.347, 5.902], [10.162, 10.208, 6.335], [0.714, 2.523, 7.645], [4.682, 3.587, 5.021], [3.867, 2.398, 7.363], [8.764, 8.083, 12.379], [2.29, 1.148, 12.084], [0.279, 1.008, 5.537], [8.877, 2.286, 8.728], [8.42, 8.588, 9.19], [3.622, 2.554, 5.744], [0.459, 6.423, 10.166], [4.914, 1.535, 11.531], [7.553, 7.191, 11.719], [6.201, 0.14, 6.07], [4.479, 6.776, 8.736], [1.677, 5.688, 13.152], [0.444, 1.491, 10.142], [4.22, 1.172, 8.389], [3.239, 0.885, 9.654], [7.399, 4.626, 5.133], [4.439, 8.884, 5.195], [8.222, 4.952, 7.58], [5.248, 6.187, 5.098], [5.699, 1.419, 9.022], [1.017, 6.368, 7.574], [5.783, 4.693, 5.516], [9.318, 7.638, 8.202], [0.454, 4.911, 12.314], [0.167, 4.883, 10.73], [3.911, 9.622, 11.661], [3.565, 0.659, 11.242], [0.25, 10.047, 11.934], [8.778, 4.847, 6.033], [8.372, 0.04, 12.983], [7.301, 9.563, 6.572], [8.658, 9.953, 5.794], [0.035, 2.076, 12.796], [4.583, 8.021, 9.784], [10.303, 7.266, 6.958], [7.514, 1.942, 10.948], [10.142, 0.188, 7.889], [4.367, 7.405, 7.263], [8.181, 3.052, 9.942], [7.586, 9.566, 8.175], [0.325, 8.695, 6.304], [10.347, 1.604, 8.656], [0.586, 2.57, 6.029], [9.256, 4.041, 10.673], [6.732, 8.081, 6.17], [8.967, 9.648, 10.291], [6.27, 9.991, 10.679], [9.146, 9.317, 21.83], [5.646, 6.594, 22.03], [2.147, 8.068, 23.416], [3.664, 3.102, 15.642], [3.888, 1.672, 23.839], [0.393, 0.232, 22.309], [5.64, 4.064, 21.833], [0.393, 5.48, 22.316], [1.568, 5.001, 14.639], [5.649, 8.067, 23.42], [3.731, 5.14, 20.162], [10.661, 2.983, 19.559], [7.394, 0.23, 22.317], [8.144, 4.671, 15.346], [7.392, 1.67, 23.844], [6.132, 2.433, 19.319], [0.396, 9.363, 23.783], [2.144, 6.593, 22.028], [6.989, 1.067, 15.706], [9.263, 4.492, 19.68], [2.143, 1.344, 22.024], [10.575, 7.407, 16.213], [9.14, 2.816, 23.42], [4.066, 9.82, 16.556], [3.102, 2.493, 19.416], [3.079, 5.554, 12.469], [8.73, 0.26, 14.968], [4.294, 0.693, 15.109], [2.141, 2.816, 23.417], [7.4, 9.363, 23.793], [8.988, 5.708, 18.023], [7.62, 8.635, 18.837], [3.896, 6.924, 23.839], [4.024, -0.018, 20.238], [8.465, 9.186, 16.045], [5.538, 4.169, 19.796], [2.742, 4.786, 16.176], [2.006, 4.074, 19.57], [0.393, 1.669, 23.84], [3.894, 5.48, 22.314], [9.145, 6.594, 22.029], [7.083, 1.49, 17.908], [2.316, 0.649, 19.288], [9.143, 1.347, 22.027], [10.414, 2.283, 17.545], [0.536, 0.128, 20.162], [3.898, 9.366, 23.791], [0.398, 6.921, 23.844], [9.023, 0.789, 18.18], [8.784, 7.751, 17.377], [5.652, 9.314, 21.834], [5.644, 1.343, 22.03], [2.547, 8.992, 15.43], [9.147, 8.067, 23.417], [7.394, 5.479, 22.318], [2.861, 9.601, 18.127], [0.473, 5.51, 20.153], [3.894, 0.23, 22.314], [7.384, 4.112, 23.794], [2.15, 9.315, 21.83], [3.077, 6.232, 17.62], [5.64, 2.818, 23.419], [7.329, 0.182, 20.202], [8.479, 3.316, 18.056], [5.728, 9.455, 19.627], [9.135, 4.066, 21.836], [7.398, 6.92, 23.845], [2.141, 4.065, 21.834], [9.174, 9.826, 19.65], [0.386, 4.112, 23.79], [3.889, 4.115, 23.791], [6.286, 3.124, 16.739], [5.707, 5.088, 18.037], [7.019, 6.69, 16.779], [1.496, 1.182, 17.464], [7.531, 5.714, 12.269], [5.406, 2.282, 15.239], [7.515, 4.79, 16.996], [1.42, 3.961, 17.532], [0.924, 8.336, 14.897], [4.508, 5.683, 15.612], [5.577, 0.079, 17.885], [5.264, 5.514, 13.285], [5.992, 3.131, 13.769], [4.971, 6.748, 17.216], [2.002, 7.659, 19.41], [1.739, 1.447, 14.706], [5.096, 8.276, 16.118], [10.632, 9.975, 14.595], [9.82, 1.902, 15.662], [4.915, 7.782, 18.875], [8.745, 3.703, 13.275], [7.349, 5.049, 20.217], [10.166, 8.374, 18.753]]}, "run_times": ["melt and quench of 2 cells with the learned potential PET-MAD, 64 runs (166 atoms): 3,141 to 6,192 s each on 4 vCPUs (AMD EPYC).", "r²SCAN relaxation, 128 runs (166 atoms): 117 to 1,399 s each on 16 vCPUs (AMD EPYC, Intel Xeon).", "HSE06 single point, 4 runs (166 atoms): 472 to 750 s each on 16 vCPUs (AMD EPYC, Intel Xeon)."]}